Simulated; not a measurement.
{"formula": "HgBeTe2", "space_group": "P-4m2", "property": "infrared spectrum", "method": {"name": "r²SCAN+rVV10, from the harmonic vibrations at Γ and the Born charges, with the response to a field in r²SCAN", "program": "dft", "known_error": "In our tests of r²SCAN on 200 measured infrared and Raman lines of 41 crystals, half of the frequencies were within 1.6% and nine in ten within 7%, soft ones worst, but no intensity was compared with a measurement."}, "notes": ["By symmetry, the optical modes are A1, seen in Raman spectra alone; and 2B2 + 3E, seen in both Raman and infrared spectra.", "Only a few kinds of bond are examined in naming a mode's motion, so it may also stretch others.", "The lines are at their harmonic, transverse frequencies. Stability away from Γ wasn't calculated. Intensities are areas, averaged over directions and for a mole of the formula as it's written. A relative one has the largest as 100, and is null where symmetry forbids the line. Brackets give the direction of the field that is absorbed. Only the main shares of the kinetic energy are given.", "The values leave out spin–orbit coupling.", "The remaining notes are on the crystal's structure and ground state.", "Without spin–orbit coupling, a narrow gap in r²SCAN+rVV10 of a compound of Sb, Te, Hg or Tl can be too wide as well as too narrow.", "With spin–orbit coupling a gap in r²SCAN+rVV10 is usually too narrow, so it needn't be nearer the real one than the gap without."], "structure": {"cell": {"a": 4.238, "c": 6.248}, "sites": [["Hg", "1a", 0, 0, 0], ["Be", "1c", 0.5, 0.5, 0.5], ["Te", "2g", 0, 0.5, 0.2919]], "relaxed_in": "r²SCAN+rVV10", "starting_structure": "a calculated one from the Open Quantum Materials Database"}, "values": {"infrared_active_lines": 5, "strongest_line_cm-1": 383, "its_intensity_km_per_mol": 746, "total_intensity_km_per_mol": 1151, "highest_polar_longitudinal_frequency_cm-1": 452, "lines": [{"frequency_cm-1": 40, "symmetry": "E (⊥ c)", "relative_intensity": 5, "raman_active": true, "kinetic_energy": "Te 59%, Hg 37%"}, {"frequency_cm-1": 126, "symmetry": "B2 (∥ c)", "relative_intensity": 11, "raman_active": true, "kinetic_energy": "Hg 57%, Te 43%"}, {"frequency_cm-1": 132, "symmetry": "E (⊥ c)", "relative_intensity": 10, "raman_active": true, "kinetic_energy": "Te 80%, Hg 20%"}, {"frequency_cm-1": 145, "symmetry": "A1", "relative_intensity": null, "raman_active": true, "kinetic_energy": "Te 100%"}, {"frequency_cm-1": 383, "symmetry": "E (⊥ c)", "relative_intensity": 100, "raman_active": true, "kinetic_energy": "Be 94%", "motion": "stretches Be–Te"}, {"frequency_cm-1": 441, "symmetry": "B2 (∥ c)", "relative_intensity": 29, "raman_active": true, "kinetic_energy": "Be 98%", "motion": "stretches Be–Te"}]}, "ground_state": {"method": "r²SCAN+rVV10", "program": "dft", "energy_above_hull_meV_per_atom": 52, "magnetic_order": "none"}, "notes_on_the_results": {"notes": ["The Born charges, as means over directions and each element's atoms, are 2.67 for Hg, 1.60 for Be and −2.13 for Te."]}, "run_times": {"this_property": ["r²SCAN+rVV10 finite-difference Γ-point phonons with their ground state (4 atoms, 192 k-points): 17 s on 16 vCPUs (AMD EPYC).", "r²SCAN DFPT permittivity and Born charges with their ground state (4 atoms, 192 k-points, 1,296-point k-mesh for the density and further k-points of its own for the field's response): 2.2 min on 4 vCPUs (Intel Xeon).", "Together these used 14 vCPU-minutes."]}}